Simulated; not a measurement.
{"formula": "Hf4Fe5Al", "space_group": "P4/mmm", "property": "relaxed structure and formation energy", "method": {"name": "r²SCAN", "program": "our DFT code", "known_error": "On magnetic metals in our tests, it missed measured formation enthalpies by 0.08 eV per atom and volumes by 2% on average. Its competing phases and elements may have used any of our builds. Put on one zero, their energies agreed within 0.13 meV per atom in nine of ten, but about one magnetic run in fifty ended in another state."}, "notes": ["A learned potential took the relaxation's first steps, and DFT finished it. No distortion of lower symmetry was looked for, except any that an order of spins or orbitals brings, so the crystal may be unstable against one.", "The values with spin–orbit coupling rest on a further run, with no atom moved and the spins started along c. All the others leave it out. In our tests on six compounds, our DFT code and VASP differed by 0.01 eV per atom on average in the coupling's effect on the formation energy.", "The hull is built from a list of measured and predicted phases of these elements, in the same method. Most of those were relaxed by a learned potential and then loosely by DFT, which in a few left the potential's cell as it was.", "In our tests the cohesive energies of 22 transition metals missed by 0.4 eV per atom on average, and a compound carries its elements' errors in proportion.", "The states at the Fermi level are averaged over about 0.1 eV.", "A label such as Hf1 counts that element's sites, in the structure's order.", "The formation energy is relative to hcp Hf, ferromagnetic bcc Fe and fcc Al.", "Our list of phases has no other structure of this formula, so none was compared.", "r²SCAN puts the magnetic metals Cr, Fe and Co too low in energy beside many of their compounds, so one that has been made can seem unstable, most of all where that element is among its competing phases. In our tests, the formation energies of CoSb, Co₂P, Zr₂Co, HfCo₂, FeGe, FeSi and Cr₃Si lay about 0.1 to 0.2 eV per atom above measured ones, but those of Pt's alloys with Cr or Fe (CrPt₃, FePt, FePt₃ and Fe₃Pt) lay about as far below.", "r²SCAN can give a metal moments that are too large, or that the real one lacks, and can choose the wrong order."], "structure": {"cell": {"a": 3.161, "c": 15.046}, "sites": [["Hf", "2g", 0, 0, 0.103], ["Hf", "2g", 0, 0, 0.309], ["Fe", "1c", 0.5, 0.5, 0], ["Fe", "2h", 0.5, 0.5, 0.2075], ["Fe", "2h", 0.5, 0.5, 0.4202], ["Al", "1b", 0, 0, 0.5]], "relaxed_in": "r²SCAN", "before_relaxation": {"source": "a calculated one from the Alexandria database", "space_group": "P4/mmm", "cell": {"a": 3.102, "c": 15.282}, "sites": [["Hf", "2g", 0, 0, 0.1037], ["Hf", "2g", 0, 0, 0.3112], ["Fe", "1c", 0.5, 0.5, 0], ["Fe", "2h", 0.5, 0.5, 0.2041], ["Fe", "2h", 0.5, 0.5, 0.4097], ["Al", "1b", 0, 0, 0.5]]}}, "values": {"formation_energy_eV_per_atom": -0.143, "energy_above_hull_meV_per_atom": 153, "cohesive_energy_eV_per_atom": 5.38, "band_gap_eV": 0.0, "states_at_fermi_level_per_eV_per_atom": 0.29, "unenhanced_sommerfeld_coefficient_mJ_per_K2_per_mol_of_atoms": 0.68, "density_g_per_cm3": 11.26, "volume_Å3_per_atom": 15.04, "magnetic_order": "ferrimagnetic", "kind_of_order_is_decided_in_this_method": true, "net_moment_μB_per_formula_unit": 2.49, "formation_energy_with_spin_orbit_eV_per_atom": -0.153, "band_gap_with_spin_orbit_eV": 0.0, "states_at_fermi_level_with_spin_orbit_per_eV_per_atom": 0.29, "dimensions_of_bonding": 3, "is_polar": false, "nearest_neighbours_Å": {"Fe–Fe": 2.4, "Fe–Al": 2.54, "Hf–Fe": 2.71}, "neighbours": {"Hf1": "8 Fe (4 at 2.72 and 4 at 2.73 Å) and 6 Hf (2 at 3.10 and 4 at 3.16 Å)", "Hf2": "8 Fe (4 at 2.71 and 4 at 2.79 Å), 1 Al at 2.87 Å and 5 Hf (1 at 3.10 and 4 at 3.16 Å)", "Fe1": "8 Hf at 2.72 Å and 6 Fe (2 at 3.12 and 4 at 3.16 Å)", "Fe2": "8 Hf (4 at 2.71 and 4 at 2.73 Å) and 6 Fe (1 at 3.12, 4 at 3.16 and 1 at 3.20 Å)", "Fe3": "6 Fe (1 at 2.40, 4 at 3.16 and 1 at 3.20 Å), 4 Al at 2.54 Å and 4 Hf at 2.79 Å", "Al": "8 Fe at 2.54 Å and 2 Hf at 2.87 Å"}, "shortest_distances_of_other_pairs_Å": {"Al–Al": 3.16}, "lowest_mixture_of_other_formulas": [{"formula": "HfFe2", "space_group": "Fd-3m", "share_of_atoms": 0.75, "formation_energy_eV_per_atom": -0.256, "structure_is_from": "the Materials Project"}, {"formula": "Hf4Al3", "space_group": "P6/mmm", "share_of_atoms": 0.233, "formation_energy_eV_per_atom": -0.446, "structure_is_from": "the Materials Project"}, {"formula": "Hf", "share_of_atoms": 0.017}], "energy_above_that_mixture_meV_per_atom": 153}, "notes_on_the_results": {"notes": ["Its electrons could fill whole bands, but these overlap the next by at least 1.13 eV."]}, "run_times": {"relaxation_and_ground_state": ["The learned potential PET-OMat, first guess at the structure, which DFT may not use (10 atoms): 11 s on 4 vCPUs (Intel Xeon).", "Our DFT code, r²SCAN single point, 3 runs (10 atoms, spin-polarised): from 97 s (288 k-points, light settings) to 6.3 min (64 k-points) on 4 vCPUs (Intel Xeon), summing to 9.7 min.", "Our DFT code, r²SCAN single point, 5 runs (20 atoms, spin-polarised, light settings): from 42 s to 11 min (both of those: 162 k-points) on 16 vCPUs (Intel Xeon), summing to 24 min.", "Our DFT code, r²SCAN relaxation, 7 runs: from 10 s (10 atoms, 288 k-points, 7 steps) to 2.0 min (20 atoms, 144 k-points, spin-polarised, 7 steps) on 16 vCPUs (Intel Xeon), summing to 5.7 min.", "Our DFT code, r²SCAN single point, 16 runs (10 atoms): from 13 s (324 k-points, light settings) to 3.2 min (324 k-points, spin-polarised, light settings) on 4 vCPUs (Intel Xeon), summing to 17 min.", "Our DFT code, r²SCAN single point, 15 runs (20 atoms, spin-polarised, light settings): from 23 s to 87 s (both of those: 200 k-points) on 16 vCPUs (Intel Xeon), summing to 14 min.", "Our DFT code, r²SCAN single point with band energies (10 atoms, 576 k-points, bands at 162 k-points, spin-polarised): 34 s on 16 vCPUs (Intel Xeon).", "Our DFT code, r²SCAN single point with density of states (10 atoms, 162 k-points, 1,296-point k-mesh for the density of states, spin-polarised): 20 s on 16 vCPUs (Intel Xeon).", "Our DFT code, r²SCAN+SOC single point with density of states (10 atoms, 162 k-points, 1,296-point k-mesh for the density of states): 1.8 min on 16 vCPUs (Intel Xeon).", "Together these used 14 vCPU-hours."]}}